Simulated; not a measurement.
{"formula": "Ga2TiO5", "space_group": "Cmcm", "property": "lattice thermal conductivity", "of": {"temperature_K": 300}, "method": {"name": "harmonic phonons by finite displacements in r²SCAN", "program": "Our DFT code for the forces and phonopy 4.13 for the interpolation, with our own scripts for the force constants and sums", "known_error": "In our tests of r²SCAN, 11 of 136 crystals with a measured structure had an imaginary mode, and in 7 crystals whose lowest mode was at 20i to 73i cm⁻¹, VASP's lay within 9 cm⁻¹ of it."}, "notes": ["Wavevectors q are in the reciprocal axes of the conventional cell.", "The remaining notes are on the crystal's structure and ground state.", "In a wide-gap oxide of Ti, V, Nb, Ta, Mo or W, the gap in r²SCAN is typically 0 to 15% below the measured edge of absorption, by our tests."], "structure": {"cell": {"a": 3.618, "b": 9.808, "c": 9.999}, "sites": [["Ga", "8f", 0, 0.1375, 0.0577], ["Ti", "4c", 0, 0.8217, 0.25], ["O", "4c", 0, 0.2507, 0.25], ["O", "8f", 0, 0.0459, 0.6186], ["O", "8f", 0, 0.3076, 0.5751]], "relaxed_in": "r²SCAN", "starting_structure": "a calculated one from the Materials Project"}, "values": {"conductivity_W_per_m_K": null}, "ground_state": {"method": "r²SCAN", "program": "our DFT code", "energy_above_hull_meV_per_atom": 43, "magnetic_order": "none"}, "notes_on_the_results": {"notes": ["No conductivity was calculated, since the Boltzmann equation needs every phonon to be real.", "There are imaginary modes at 1 of the 6 wavevectors that were calculated. The lowest calculated mode is 22i cm⁻¹ at q = (1/2, 1/2, 0). It has 67% of its kinetic energy on Ga and 30% on O. O moves furthest. So the crystal would probably distort at 0 K, unless zero-point motion prevents it. Heat can make such a structure stable, which harmonic phonons can't show. The interpolation between the waves goes down to 57i cm⁻¹, which may be its own error."]}, "run_times": {"this_property": ["Our DFT code, r²SCAN single point, 17 runs (16 atoms, 96 k-points): 13 to 26 s each on 4 vCPUs (AMD EPYC), summing to 6.2 min.", "Our DFT code, r²SCAN single point, 49 runs (32 atoms, 48 k-points): 16 to 25 s each on 16 vCPUs (AMD EPYC), summing to 16 min.", "Our DFT code, r²SCAN DFPT permittivity and Born charges with their ground state (16 atoms, 80 k-points, further k-points of its own for the field's response): 12 s on 16 vCPUs (AMD EPYC).", "phonopy, phonon spectrum and thermal properties from given force constants (16 atoms): 5 s on 4 vCPUs (AMD EPYC).", "phonopy, phonon density of states from given force constants (16 atoms): 3 s on 4 vCPUs (AMD EPYC).", "Together these used 4.7 vCPU-hours."]}}